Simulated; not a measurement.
{"formula": "Cs3U2O7", "space_group": "Cmcm", "property": "refractive index and optical absorption", "method": {"name": "r²SCAN+U by independent particles, moved to HSE06's gap, without excitons, local fields, phonons or spin–orbit coupling", "program": "dft", "known_error": "We have no test on magnets, and in our tests on 54 other crystals with direct gaps over 1.2 eV, it missed the refractive index measured below the gap by 3% on average."}, "notes": ["In a magnet one shift for all transitions is crude, and those within an ion's own shell, which colour many such crystals, are missing. With uranium, spin–orbit coupling could lower the edge by anything from almost nothing to about 1.2 eV, and no value from this spectrum is corrected for that. If p, d or f levels of uranium form a band edge, spin–orbit coupling mixes them, which can brighten a weak or forbidden transition, though not one that parity forbids, and can shrink the spread between polarisations. r²SCAN+U misplaces the f levels of uranium, so the transitions from or to them are unreliable.", "Spin–orbit coupling, which is left out, splits a partly filled f shell, and may change the gap and this spectrum markedly.", "The onsets share the error of HSE06's gap. We have no test on such magnets, and in our tests on four magnetic dioxides of actinides HSE06 missed the measured gap by 0.3 eV on average.", "Coordinates of k are in the reciprocal axes of the conventional cell.", "The remaining notes are on the crystal's structure and ground state.", "The ground state's moments on uranium are the spins alone, without the orbital moments that spin–orbit coupling brings. The real moments on uranium, and their order, may be quite different, or they may vanish.", "In our tests on UO₂, CeO₂ and CeF₃, the gap in r²SCAN+U was about 1 to 3 eV too narrow (against the measured gaps in Chen and Kaltsoyannis, J. Phys. Chem. C 126, 11426, 2022; Lukens et al., Chemical Science, 2023; and Itoh et al., Journal of Luminescence, 2009).", "With spin–orbit coupling a gap in r²SCAN+U is usually too narrow, so it needn't be nearer the real one than the gap without.", "r²SCAN+U can choose the wrong magnetic order, or give one to a crystal that really has none.", "With a U, an order of the f orbitals can distort a crystal far more than it really does."], "structure": {"cell": {"a": 6.204, "b": 23.999, "c": 6.205}, "sites": [["Cs", "4c", 0, 0.0585, 0.25], ["Cs", "4c", 0, 0.2501, 0.25], ["Cs", "4c", 0, 0.4423, 0.25], ["U", "4c", 0, 0.6567, 0.25], ["U", "4c", 0, 0.8416, 0.25], ["O", "4c", 0, 0.5749, 0.25], ["O", "4c", 0, 0.7567, 0.25], ["O", "4c", 0, 0.9217, 0.25], ["O", "16h", 0.248, 0.1571, 0.5015]], "relaxed_in": "r²SCAN+U (U = 1 eV on uranium)", "starting_structure": "a calculated one from the Alexandria database"}, "values": {"refractive_index_at_long_wavelengths": 1.98, "electronic_permittivity": 3.93, "refractive_index_at_589_nm": 2.03, "birefringence_at_long_wavelengths": 0.012, "birefringence_at_589_nm": 0.001, "abbe_number": 26, "onset_of_direct_absorption_at_1_per_μm_eV": 4.24, "onset_above_band_gap_eV": 1.28, "onset_of_direct_absorption_at_10_per_μm_eV": 4.44, "direct_absorption_at_589_nm_per_μm": 0, "efficiency_of_an_ideal_solar_cell_0.5_μm_thick_by_direct_absorption_percent": 0.3}, "ground_state": {"method": "r²SCAN+U", "program": "dft", "energy_above_hull_meV_per_atom": 25, "magnetic_order": "ferromagnetic"}, "notes_on_the_results": {"notes": ["Every transition is moved up by 1.43 eV, which makes the least direct gap 2.98 eV, as in HSE06. That is also its band gap, to within 0.02 eV.", "The transition across r²SCAN+U's least direct gap, at a point near k = (0.27, 1, 0), is forbidden or nearly so: its Kane energy 2|p|²/m is under 0.01 eV. The first transition at that point whose mean Kane energy is 1 eV or more lies 1.81 eV higher.", "Direct absorption that is under 1 per μm, but can still matter in a thick piece, begins at the least direct gap of 2.98 eV.", "Some polarisation reaches 1 per μm at 4.22 eV, and at 4.53 eV all of them do, a spread of 0.32 eV. By axis, it is first reached at 4.22 eV along a, 4.53 eV along b and 4.22 eV along c.", "Up to 10 eV, the mean ε₂, smoothed by 0.1 eV, has peaks of 2.7 at 4.7 eV, 2.6 at 5.4 eV, 3.8 at 6.9 eV and 4.2 at 8.0 eV.", "Sunlight (AM1.5G) offers 2.1 mA/cm² above the band gap of 2.96 eV, of which a film 500 nm thick on a mirror, with no reflection at its front, absorbs 0.1. With only the radiative loss of a perfect absorber with that gap, a film's efficiency would be 0.3%.", "The remaining notes are on the crystal's structure and ground state.", "The crystal's relaxation began in space group I4/mmm with 12 atoms in the primitive cell, and didn't keep that symmetry."]}, "run_times": {"this_property": ["HSE06 single point with band energies, 2 runs (24 atoms, 36 k-points, bands at 8 k-points, spin-polarised): 8.7 to 11 min each on 32 vCPUs (Intel Xeon).", "PBEsol+U single point, 2 runs (24 atoms, 9 k-points, spin-polarised): 39 to 61 s each on 4 vCPUs (Intel Xeon).", "PBEsol+U search for the lowest filling of the orbitals (24 atoms, 9 k-points, spin-polarised, light settings): 3.9 min on 4 vCPUs (Intel Xeon).", "r²SCAN+U single point with independent-particle optics, 2 runs (24 atoms, 100 k-points, spin-polarised): 1.8 min (1 k-point for the optics, 86 empty bands) and 11 min (138 empty bands, k·p interpolation between the k-points) on 16 vCPUs.", "Together these used 14 vCPU-hours."]}}